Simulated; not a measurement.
{"formula": "Sc3FeGe3", "space_group": "C2/m", "property": "Bader charges", "method": {"name": "r²SCAN, with Bader's analysis of the density", "program": "our DFT code", "known_error": "In our tests on over 100 crystals, our DFT code's and VASP's mean charges of an element differed by 0.01 e in the median, and by about 0.3 e at most, in perchlorates, where our DFT code's match a calculation with all the electrons."}, "notes": ["Sites are numbered by element in the order of the structure's list, and are given only where an element's atoms differ by 0.05 e or more.", "A Bader charge is not an oxidation state: in a salt it's usually smaller, and in an alloy it also counts how the atoms share the space.", "Our own script averages the atoms' charges, and gives any maximum of the density on a bond between two like atoms of a non-metal or metalloid to those atoms.", "Electrons between the atoms, as in an electride, count as an atom's unless the density has a maximum there.", "The remaining notes are on the crystal's structure and ground state.", "r²SCAN puts the magnetic metals Cr, Fe and Co too low in energy beside many of their compounds, so one that has been made can seem unstable, most of all where that element is among its competing phases.", "r²SCAN can give a metal moments that are too large, or that the real one lacks, and can choose the wrong order."], "caution": "The crystal's structure or ground state is in some doubt; see the notes after the results.", "structure": {"cell": {"a": 10.117, "b": 4.032, "c": 13.139, "beta": 110.29}, "sites": [["Sc", "4i", 0.0267, 0, 0.3793], ["Sc", "4i", 0.0974, 0, 0.9207], ["Sc", "4i", 0.2425, 0, 0.2263], ["Fe", "4i", 0.2602, 0, 0.5926], ["Ge", "4i", 0.3641, 0, 0.4509], ["Ge", "4i", 0.3717, 0, 0.9254], ["Ge", "4i", 0.4631, 0, 0.7627]], "relaxed_in": "r²SCAN", "starting_structure": "a calculated one from the Alexandria database"}, "values": {"mean_charges_e": {"Sc": 1.5, "Fe": -0.29, "Ge": -1.41}, "charges_of_unlike_sites_e": {"Ge1": -1.08, "Ge2": -1.54, "Ge3": -1.6}, "mean_basin_volumes_Å3": {"Sc": 12.0, "Fe": 15.4, "Ge": 24.8}}, "ground_state": {"method": "r²SCAN", "program": "our DFT code", "energy_above_hull_meV_per_atom": 27, "magnetic_order": "antiferromagnetic"}, "notes_on_the_results": {"notes": ["The remaining notes are on the crystal's structure and ground state.", "In its magnetic order, a distortion shifts atoms by up to 0.03 Å, which is averaged out in the structure that is given."]}, "run_times": {"this_property": ["Our DFT code, r²SCAN single point with Bader charges (28 atoms, 240 k-points, spin-polarised): 10 min on 16 vCPUs (AMD EPYC)."]}}